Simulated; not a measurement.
{"formula": "LaRuZn2", "space_group": "Pnma", "property": "electric field gradients and quadrupole couplings", "method": {"name": "r²SCAN", "program": "dft", "known_error": "In our tests on 74 crystals, 83 quadrupole couplings of various elements lay typically 10% from the measured ones, and within 25% four times in five, though small ones can be far off."}, "notes": ["The gradients are for atoms at rest. Vzz is the tensor's principal value of largest size. A coupling is the size of eQVzz/h, for the isotope's tabulated quadrupole moment Q (Stone, IAEA, INDC(NDS)-0833, 2021)."], "caution": "Some of these results are doubtful; see the notes after them.", "structure": {"cell": {"a": 7.643, "b": 7.174, "c": 5.705}, "sites": [["La", "4c", 0.0515, 0.25, 0.0798], ["Ru", "4c", 0.3617, 0.25, 0.8227], ["Zn", "8d", 0.1483, 0.0588, 0.5733]], "relaxed_in": "r²SCAN", "starting_structure": "a guess, made by putting other elements into another crystal's structure, and relaxing or resizing it with learned potentials"}, "values": {"sites": {"La": {"Vzz_1e21_V_per_m2": 5.78, "asymmetry": 0.99, "isotope": "139La", "quadrupole_coupling_size_MHz": 28.8, "highest_NQR_line_MHz": 5.51}, "Ru": {"Vzz_1e21_V_per_m2": 17.1, "asymmetry": 0.26, "isotope": "101Ru", "quadrupole_coupling_size_MHz": 191, "highest_NQR_line_MHz": 56.4}, "Zn": {"Vzz_1e21_V_per_m2": 8.4, "asymmetry": 0.52, "isotope": "67Zn", "quadrupole_coupling_size_MHz": 24.8, "highest_NQR_line_MHz": 7.1}}}, "ground_state": {"method": "r²SCAN", "program": "dft", "energy_above_hull_meV_per_atom": 0, "magnetic_order": "none"}, "notes_on_the_results": {"notes": ["At Ru and Zn, a coarser mesh of k-points may change the gradient by up to a quarter, or by 0.04 × 10²¹ V/m² where it is small.", "Where the asymmetry is near 1, Vzz's sign and axis say little."]}, "run_times": {"this_property": ["r²SCAN single point with electric field gradients, 2 runs (16 atoms): 17 s (300 k-points) and 18 s (576 k-points) on 16 vCPUs (AMD EPYC)."]}}